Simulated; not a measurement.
{"formula": "La2MgPtO6", "space_group": "P2_1/c", "property": "point defect", "of": {"defect": "La on Pt's site"}, "method": {"name": "r²SCAN supercell at one k-point, searched from several starting structures in PBEsol, relaxed in VASP, given its energies by single points in our DFT code, corrected for its size, and set against HSE06's band edges", "program": "VASP 6.6.1 for the supercells' structures, with our DFT code for their energies, our DFT code for the band edges and the permittivity, and pydefect 0.10.1 for the correction", "known_error": "This sort of defect wasn't checked systematically, but donors' levels deeper than 0.1 eV were 0.4 eV from measured ones on average, and anion vacancies' 0.6 eV, and localised holes were up to 0.8 eV too deep; formation energies were 0.5 eV off for Schottky and Frenkel pairs, nearly all in halides, and a like calculation of neutral oxygen vacancies was 0.8 eV off. All those tests but the oxygen vacancies' had VASP's energies for the supercells, and not our DFT code's. The cells weren't relaxed again in our DFT code, which would usually change the energies only slightly. A capture's relaxation and emission peak are more sensitive to that."}, "notes": ["Charges from +1 to −1 were calculated, in a supercell of 80 atoms whose images lie 11.2 Å apart. There, at one mean-value k-point, away from Γ, VASP relaxed ten defect structures with PBEsol, and then, with r²SCAN, the best at each charge that the defect held. A relaxation stops, often at its first step in the second functional, once it is predicted to gain under 4 meV more in the first or 8 meV in the second, and that gain is counted. One that runs out of steps may have up to 50 meV left. The size correction (after Kumagai and Oba) uses a static permittivity of 18.6 to 19.2 by axis.", "Where La has a partly filled d or f shell, its levels are less sure, since r²SCAN misplaces such a shell.", "Only the nearest neighbours are listed, so longer bonds may be left out. In such a compound of Pt, HSE06's gap may be too wide as well as too narrow, and the levels' depths err with it. The edges' error also passes into the formation energies of charged states, and of those with a shallow or localised carrier.", "The remaining notes are on the crystal's structure and ground state.", "In our tests on compounds of Rh, Ir, Pd, Pt or Au with oxygen or a halogen, the gap in r²SCAN was typically 30 to 50% narrower than HSE06's, which may itself be too wide."], "caution": "Some of these results are doubtful; see the notes after them.", "values": {"host_band_gap_eV": 3.9, "stable_charges": null, "transition_levels": [{"charges": "0/-1", "above_valence_band_eV": null, "below_conduction_band_eV": null}], "formation_energy_with_fermi_level_at_valence_band_top_eV": {"0": 3.84, "-1": 4.46}, "formation_energy_with_fermi_level_in_mid_gap_eV": 2.51, "growth_for_these_energies": {"favours_the_defect": "most", "chemical_potentials_from_elements_at_0_K_eV": {"La": -7.56, "Pt": -0.97}, "in_equilibrium_with": ["O₂ gas at 1000 K and 1 bar", "solid MgO from the Materials Project", "solid La₂O₃ from the Materials Project"]}, "opposite_growth": {"chemical_potentials_from_elements_at_0_K_eV": {"La": -8.02, "Pt": -0.04}, "in_equilibrium_with": ["O₂ gas at 1000 K and 1 bar", "solid MgO from the Materials Project", "solid LaPt₂O₄ (structure by analogy)"], "adds_to_formation_energy_eV": 1.4}, "unpaired_electrons": {"0": 1, "-1": 0}, "capture_of_a_carrier": {"charge_before": 0, "captures": "electron", "zero_phonon_line_eV": 3.28, "relaxation_energy_eV": 0.68, "mean_phonon_energy_meV": 67, "huang_rhys_factor": 10.1, "classical_barrier_to_nonradiative_capture_eV": 2.5, "emission_peak_if_radiative_eV": 2.6, "emission_width_at_300_K_eV": 0.54}}, "structure": {"cell": {"a": 5.589, "b": 5.642, "c": 9.692, "beta": 125.23}, "sites": [["La", "4e", 0.2589, 0.0414, 0.7498], ["Mg", "2a", 0, 0, 0], ["Pt", "2d", 0.5, 0, 0.5], ["O", "4e", 0.1695, 0.0187, 0.2519], ["O", "4e", 0.2567, 0.7087, 0.0443], ["O", "4e", 0.3372, 0.2129, 0.0446]], "relaxed_in": "r²SCAN", "starting_structure": "a calculated one from the Open Quantum Materials Database"}, "ground_state": {"method": "r²SCAN", "program": "our DFT code", "energy_above_hull_meV_per_atom": 0, "magnetic_order": "none"}, "notes_on_the_results": {"notes": ["Aligned by the mean electrostatic potential, HSE06's valence-band top lies 0.86 eV below r²SCAN's, and its conduction-band bottom 0.48 eV above r²SCAN's, whose gap is 2.56 eV with the supercell's settings. These values leave out spin–orbit coupling, which narrows the ground state's gap by 0.09 eV. Unless it is said below, a deep level stays put while those edges move, so its depth changes by that edge's shift.", "The formation energies and levels are from single points in our DFT code with r²SCAN, at the same k-point, on the structures that VASP relaxed: the perfect cell's and the defect's at charges of +1 and −1, and also as the trapped hole distorts it. The elements' energies are our DFT code's too, as the chemical potentials are. The structures, the spins, the orbitals that decide which states count and the relaxation that follows a capture are VASP's. So are r²SCAN's own gap and band edges above, and the energy by which the perfect crystal traps a carrier, which therefore compares only roughly with the energies here.", "At the level (0/−1) the hole is localised on a single Pt (one with 6 O neighbours). Its energy is taken from the orbital that it empties, in the distorted cell with that orbital filled, since r²SCAN would spread it out, and moves with the valence-band top from r²SCAN to HSE06. It isn't known whether the defect can turn positive, since no starting structure put a second hole into the first one's distortion.", "At a charge of −1, it has 6 O at 2.28 to 2.30 Å, where Pt had 6 O at 2.02 Å. At a charge of 0 the defect has the localised hole. 46% of its orbital is on one Pt, with 31% in all on three O nearby. The Pt's 6 bonds to O, of 2.02 Å, shorten by between 0.01 and 0.07 Å. Farther out, one O at 3.89 Å moves most, by 0.15 Å inwards.", "At a charge of 0 the defect can capture an electron from the conduction-band bottom, which frees 3.28 eV. The atoms then move, by 1.9 amu^½ Å in mass-weighted distance, and give 0.68 eV to phonons, so the emission peaks at 2.60 eV. Of that relaxation, 0.29 eV is the correction for the cell's size, mostly for the ions' polarisation beyond it. The motion and its forces are only those within the cell. By the forces that set off that motion, the phonons' mean energy is 67 meV, and so the Huang–Rhys factor is 10. That makes the band 0.50 eV wide at half its height in the cold, and 0.54 eV at 300 K. The two states' parabolas cross 2.5 eV up, which is the classical barrier to capture without light. Any error in HSE06's gap passes into these energies. Stiff modes rule the phonons' mean energy, so the Huang–Rhys factor is a lower bound. The electron is taken from its band's edge, though by this method it first traps itself in this crystal, by 0.91 eV, which would lower the zero-phonon line by as much. In our tests in GaN, this method's emission peaks were 0.15 to 0.9 eV too low.", "By this method a hole also traps itself in the perfect crystal, by 0.34 eV, so no more than the rest of its depth binds it to the defect.", "O₂ is taken as no richer than at 1000 K and 1 bar, and all else is at 0 K. The supercell's shape and volume were held, and the strain around this La reaches its images, so the formation energies may be too high or too low.", "With two or more holes, this defect may have a lower structure than the search found, since two O atoms can then bond, and not every pair was tried. So the values that this is likeliest to change aren't given, and the others are for the structures that were found."]}, "run_times": {"this_property": ["Our DFT code, r²SCAN single point, 5 runs: from 13 s (20 atoms, 36 k-points) to 40 s (80 atoms, 1 k-point, charged cell) on 4 vCPUs, summing to 2.6 min.", "Our DFT code, HSE06 single point with band energies (20 atoms, 32 k-points, bands at 1 k-point): 1.9 min on 16 vCPUs (AMD EPYC).", "Our DFT code, r²SCAN single point with band energies, 2 runs (20 atoms, 72 k-points): 22 s (bands at 4 k-points) and 26 s (bands at 14 k-points) on 4 vCPUs.", "Our DFT code, r²SCAN DFPT Γ-point phonons, permittivity and Born charges with their ground state (20 atoms, 75 k-points, further k-points of its own for the field's response): 63 s on 16 vCPUs (AMD EPYC).", "pydefect, finite-size charge corrections, 18 runs: 2 to 4 s each on 4 vCPUs, summing to 41 s.", "Its runs, timed or not, include those on the perfect crystal, and any on an element, but not those behind its hull of competing phases."]}}